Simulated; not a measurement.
{"material": "amorphous Si₃₀Ta₂₆Hf₂₅Ti₁₉ oxide", "family": "amorphous high-κ oxides", "design": {"base": "Hf", "second": "Ti", "second_percent": 19, "third": "Si", "third_percent": 30, "fourth": "Ta", "fourth_percent": 26, "nitrogen": 0}, "nominal_atomic_percent": {"Hf": 7.99, "O": 68.05, "Si": 9.58, "Ta": 8.31, "Ti": 6.07}, "method": "One cell of this glass, which learned potentials quenched from the melt and DFT then relaxed. One cell's values scatter about the glass's. Springs kept the hot anions from pairing. So fast a quench leaves more disorder than a real glass has, and the composition may really crystallise or unmix. VASP then calculated the cells in r²SCAN+rVV10 at one k-point, without spin. A cell counts as relaxed if no force is over 0.15 eV/Å. A learned potential proposes how the ions follow a strain or a field, and directions in which it slides are pinned. That can leave one cell's modulus a fifth too high. The moduli are Voigt's averages, an upper bound. Neighbours are counted within 1.32 times the cation's usual distance to its three nearest anions, and their means are over the cations. The mean bond length averages each kind of bond's median. The formation energy is from the elements' crystals and molecules, whose runs had their own cutoff and k-meshes, with no correction. The electrons' responses are plain r²SCAN's. The spectrum is of independent electrons on a finer mesh, with the empty bands raised by HSE06's shift. Tauc's line is fitted where α is 30,000 to 200,000 per cm, and no gap is given where it ends well below the cells' lowest transitions. The index is at 633 nm, from ε∞ in a finite field, with that spectrum's dispersion.", "check_against_measurements": {"summary": "Against measurements on dense films and bulk glasses of oxides and oxynitrides, this method's mean error, and its root-mean-square error in a change, were: density 1% low and 5% (45 cases); Young's modulus 18% low and 21% (29 cases); index 1% high and 3% (34 cases); dielectric constant κ 3% low and 37% (76 cases); Tauc gap 13% low and 23% (31 cases, and 1 with no value). Over amorphous materials of all sorts, they were 1% high and 2% for 50 bond lengths, and 1% high and 13% for 53 coordination numbers. No formation energy or thermal conductivity was compared.", "properties": {"density": {"bar": "met", "least_change_taken_as_resolved": "12%"}, "Young's modulus": {"bar": "missed, with an error in a change of 21% (23% among films), against a bar of 11% and 64% for predicting no change", "least_change_taken_as_resolved": "26%"}, "refractive index": {"bar": "missed, with an error in a change of 4.1% among films, against a bar of 3.5% and 19% for predicting no change", "least_change_taken_as_resolved": "7%"}, "dielectric constant κ": {"bar": "missed, with an error in a change of 37% (45% among films), against a bar of 15% and 90% for predicting no change", "least_change_taken_as_resolved": "57%"}, "Tauc gap": {"bar": "missed, with an error in a change of 23%, against a bar of 9% and 39% for predicting no change", "least_change_taken_as_resolved": "26%"}, "mean bond length": {"bar": "missed, with an error in a change of 2.7% among films, against a bar of 2% and 22% for predicting no change", "least_change_taken_as_resolved": "4%"}, "mean coordination number": {"bar": "missed, with an error in a change of 13% (15% among films), against a bar of 10% and 69% for predicting no change", "least_change_taken_as_resolved": "17%"}}}, "atoms_in_the_cell": {"Hf": 8, "O": 66, "Si": 9, "Ta": 8, "Ti": 6}, "density_g_per_cm3": 5.578, "youngs_modulus_gpa": 76.416, "mean_coordination": 5.097, "mean_bond_length_angstrom": 1.907, "formation_energy_ev_per_atom": -3.193, "bulk_modulus_gpa": 48.53, "shear_modulus_gpa": 30.873, "failures": [], "structure_from_the_learned_potential": {"cubic_cell_side_angstrom": 11.065, "positions_angstrom": {"Hf": [[10.108, 2.566, 8.122], [4.959, 10.83, 0.775], [0.282, 3.384, 1.958], [0.756, 2.484, 5.039], [5.941, 8.351, 8.978], [10.333, 7.158, 6.43], [2.485, 2.15, 8.277], [2.877, 7.282, 7.483]], "O": [[2.12, 4.009, 5.107], [10.034, 10.201, 3.074], [2.9, 7.985, 5.523], [6.07, 5.716, 4.623], [10.177, 10.149, 7.008], [8.532, 6.039, 0.08], [8.522, 1.464, 7.759], [0.298, 5.765, 10.148], [3.681, 10.552, 4.862], [5.424, 6.513, 9.432], [6.203, 5.93, 1.829], [5.842, 0.66, 3.76], [1.291, 1.869, 3.028], [4.676, 3.348, 4.876], [4.668, 9.823, 2.425], [6.18, 1.55, 6.398], [3.741, 3.782, 1.989], [1.841, 9.994, 7.132], [8.111, 8.324, 1.702], [6.267, 3.362, 2.976], [6.782, 7.77, 7.128], [0.315, 10.208, 9.307], [2.376, 8.308, 9.244], [4.337, 8.938, 7.763], [9.406, 10.017, 0.053], [7.394, 8.628, 10.251], [10.071, 1.536, 1.695], [1.002, 3.41, 8.835], [0.721, 10.8, 0.719], [1.681, 3.187, 0.394], [8.768, 5.5, 3.144], [0.231, 8.695, 5.198], [8.34, 5.717, 6.077], [0.596, 1.177, 7.712], [2.948, 5.598, 8.804], [8.19, 10.836, 5.28], [2.959, 0.565, 9.267], [9.981, 3.71, 0.514], [6.269, 1.429, 9.059], [7.866, 2.217, 0.01], [7.981, 3.058, 4.954], [6.352, 4.519, 7.48], [1.277, 5.023, 2.417], [10.176, 1.331, 10.195], [2.577, 1.87, 6.175], [3.809, 3.572, 7.363], [9.257, 4.141, 8.892], [0.173, 0.497, 4.905], [10.379, 3.269, 6.27], [3.754, 5.986, 3.049], [3.541, 3.353, 9.809], [4.583, 6.141, 7.005], [5.931, 9.246, 4.69], [9.488, 6.909, 8.299], [10.708, 5.738, 5.144], [0.995, 6.901, 7.247], [5.326, 1.827, 0.319], [6.08, 3.927, 9.987], [10.486, 3.413, 3.78], [8.785, 8.405, 5.447], [4.705, 9.63, 10.236], [6.937, 10.596, 0.87], [1.698, 9.952, 3.307], [2.812, 5.673, 0.449], [3.246, 0.891, 1.195], [6.857, 10.37, 7.635]], "Si": [[3.365, 3.296, 5.811], [7.955, 9.437, 0.463], [10.682, 10.833, 10.605], [2.815, 5.203, 2.011], [4.949, 10.342, 3.914], [0.449, 10.604, 7.741], [6.443, 2.406, 10.346], [9.42, 2.202, 0.368], [6.993, 0.987, 7.676]], "Ta": [[7.225, 9.354, 5.998], [7.949, 6.445, 1.748], [1.85, 4.766, 10.111], [9.98, 10.094, 4.986], [9.267, 4.585, 4.859], [4.894, 4.815, 8.701], [6.309, 2.312, 4.573], [0.556, 0.089, 2.576]], "Ti": [[6.39, 5.968, 6.388], [3.494, 2.524, 0.631], [9.595, 5.74, 9.605], [5.298, 4.95, 3.182], [2.17, 9.488, 5.188], [3.225, 9.781, 8.957]]}}, "structure_relaxed_by_dft": {"cubic_cell_side_angstrom": 11.0, "positions_angstrom": {"Hf": [[10.05, 2.601, 8.102], [4.89, 10.738, 0.789], [0.29, 3.395, 1.987], [0.775, 2.433, 5.055], [5.925, 8.34, 8.93], [10.263, 7.096, 6.353], [2.484, 2.144, 8.25], [2.864, 7.204, 7.404]], "O": [[2.125, 3.976, 5.098], [9.991, 10.13, 2.991], [2.881, 7.911, 5.451], [6.115, 5.65, 4.595], [10.084, 10.11, 6.907], [8.485, 6.038, 0.075], [8.469, 1.484, 7.731], [0.306, 5.794, 10.105], [3.608, 10.504, 4.83], [5.384, 6.503, 9.375], [6.141, 5.889, 1.792], [5.759, 0.609, 3.666], [1.324, 1.877, 3.027], [4.688, 3.319, 4.844], [4.574, 9.676, 2.4], [6.122, 1.508, 6.341], [3.719, 3.8, 2.027], [1.809, 9.918, 7.059], [8.051, 8.302, 1.748], [6.238, 3.315, 2.915], [6.752, 7.719, 7.098], [0.265, 10.152, 9.209], [2.336, 8.233, 9.162], [4.303, 8.878, 7.684], [9.337, 10.005, 0.075], [7.354, 8.59, 10.223], [10.045, 1.521, 1.703], [0.995, 3.398, 8.813], [0.754, 10.75, 0.674], [1.673, 3.194, 0.422], [8.711, 5.43, 3.124], [0.206, 8.622, 5.137], [8.363, 5.693, 6.095], [0.591, 1.198, 7.608], [2.947, 5.557, 8.752], [8.099, 10.78, 5.194], [2.915, 0.548, 9.238], [9.92, 3.714, 0.546], [6.203, 1.434, 9.014], [7.823, 2.181, 0.034], [7.951, 3.005, 4.906], [6.361, 4.469, 7.471], [1.26, 5.043, 2.439], [10.139, 1.36, 10.131], [2.612, 1.833, 6.155], [3.826, 3.542, 7.342], [9.206, 4.194, 8.834], [0.204, 0.452, 4.826], [10.336, 3.282, 6.251], [3.758, 6.001, 3.083], [3.518, 3.335, 9.778], [4.58, 6.077, 6.934], [5.838, 9.155, 4.674], [9.434, 6.978, 8.256], [10.678, 5.712, 5.03], [0.986, 6.79, 7.173], [5.273, 1.795, 0.352], [6.044, 3.914, 9.99], [10.433, 3.346, 3.792], [8.709, 8.344, 5.365], [4.671, 9.573, 10.163], [6.863, 10.554, 0.908], [1.707, 9.829, 3.223], [2.808, 5.678, 0.474], [3.199, 0.881, 1.248], [6.828, 10.304, 7.614]], "Si": [[3.386, 3.265, 5.79], [7.902, 9.402, 0.509], [10.618, 10.784, 10.527], [2.801, 5.238, 2.048], [4.865, 10.238, 3.877], [0.422, 10.556, 7.648], [6.395, 2.383, 10.322], [9.375, 2.202, 0.389], [6.944, 0.988, 7.636]], "Ta": [[7.154, 9.289, 5.956], [7.891, 6.414, 1.749], [1.84, 4.766, 10.08], [9.878, 10.021, 4.892], [9.23, 4.546, 4.823], [4.886, 4.784, 8.678], [6.291, 2.245, 4.5], [0.597, 0.097, 2.539]], "Ti": [[6.396, 5.908, 6.365], [3.46, 2.515, 0.681], [9.548, 5.797, 9.542], [5.281, 4.91, 3.161], [2.117, 9.396, 5.109], [3.189, 9.707, 8.875]]}}, "run_times": ["melt and quench on the learned potential PET-MAD-S 1.6 (with VASP's single points, to correct its pressure), 6 runs (97 to 100 atoms): 5,019 to 12,192 s each on 4 vCPUs (AMD EPYC, Intel Xeon).", "r²SCAN+rVV10 relaxation in VASP, 6 runs (97 to 100 atoms): 494 to 3,596 s each on 16 vCPUs (AMD EPYC, Intel Xeon).", "r²SCAN response to a field in VASP, 4 runs (97 to 100 atoms): 1,080 to 2,137 s each on 16 vCPUs (AMD EPYC, Intel Xeon).", "r²SCAN+rVV10 force constants in VASP, 4 runs (97 to 100 atoms): 619 to 764 s each on 16 vCPUs (AMD EPYC, Intel Xeon).", "r²SCAN+rVV10 elastic constants in VASP, 5 runs (97 to 100 atoms): 1,121 to 1,490 s each on 16 vCPUs (AMD EPYC, Intel Xeon).", "HSE06 levels in VASP, 4 runs (97 to 100 atoms): 220 to 400 s each on 16 vCPUs (AMD EPYC).", "r²SCAN optical spectrum in VASP, 4 runs (97 to 100 atoms): 636 to 907 s each on 16 vCPUs (AMD EPYC, Intel Xeon).", "r²SCAN+rVV10 elastic constants in VASP, with no result: 1,452 s on 16 vCPUs (AMD EPYC)."]}